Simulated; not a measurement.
{"formula": "YSbI6", "space_group": "C2", "property": "spin–orbit splittings at the band edges", "method": {"name": "r²SCAN with spin–orbit coupling", "program": "dft", "known_error": "In our tests on 11 semiconductors with no atom heavier than tellurium, r²SCAN's split-off energies were typically 5% under the measured ones (in Carrier and Wei, arXiv:cond-mat/0403409), while its gaps are usually too narrow, and its spin splittings have had only one test against measurement (Sakano et al., arXiv:1205.3005)."}, "notes": ["The bands, and so the gap, were made self-consistent with spin–orbit coupling, with no atom moved.", "Coordinates of k are in the reciprocal axes of the conventional cell.", "The remaining notes are on the crystal's structure and ground state.", "The gap of a halide in r²SCAN+rVV10 is typically 25 to 35% too narrow, by our tests.", "With spin–orbit coupling a gap in r²SCAN+rVV10 is usually too narrow, so it needn't be nearer the real one than the gap without."], "structure": {"cell": {"a": 7.488, "b": 12.961, "c": 7.375, "beta": 109.59}, "sites": [["Y", "2a", 0, 0, 0], ["Sb", "2a", 0, 0.3333, 0], ["I", "4c", 0.2416, 0.1663, 0.2548], ["I", "4c", 0.2477, 0.3364, 0.7498], ["I", "4c", 0.248, 0.9967, 0.7494]], "relaxed_in": "r²SCAN+rVV10", "starting_structure": "a calculated one from the Open Quantum Materials Database"}, "values": {"r²SCAN_gap_without_the_coupling_eV": 2.62, "r²SCAN_gap_with_the_coupling_eV": 2.38, "valence_top_at": "near k = (0.21, 0.25, 0.21)", "conduction_bottom_at": "near k = (0.53, 0.3, −0.55)", "valence_spin_splitting_meV": 120, "conduction_spin_splitting_meV": 49, "conduction_spin_splitting_coefficient_α_eV_Å": 0.29}, "ground_state": {"method": "r²SCAN+rVV10", "program": "dft", "energy_above_hull_meV_per_atom": 3, "magnetic_order": "none"}, "notes_on_the_results": {"notes": ["Without the coupling, the conduction edge at the zone-boundary point k = (0.5, 0.5, −0.5) has three levels within 521 meV. With it, the second pair of levels there lies 429 meV higher than the first, and the third 632 meV higher. The closest fit to one threefold level has a split-off energy of 316 meV. That doesn't count as a value, since levels so far apart may be unrelated, and fit by chance.", "Without the coupling, the valence edge isn't a threefold level that lies clear of the other bands, so it gets no split-off energy.", "Spins at the valence edge: the band's two branches lie 122 meV apart. The edge is a valley away from the k-points at which time reversal makes them meet, so it has no linear coefficient. Of such points the band comes nearest to the edge at the zone-boundary point k = (0, 0, 0.5), 192 meV lower, near which its branches part by 2αk, with α of 0.56 eV Å along [0 1 0], 0.44 along [3 0 −2], and next to nothing at right angles to both.", "Spins at the conduction edge: the band's two branches lie 49 meV apart. The edge lies 0.106 Å⁻¹ from the zone-boundary point k = (0.5, 0.5, −0.5), where time reversal makes them meet, and 13 meV lower than the band there. Near that point they part by 2αk, with a linear coefficient α of 0.29 eV Å along [2 −2 1], 0.11 roughly along [3 1 1], and next to nothing at right angles to both. The spins mix Rashba's pattern with a radial one. Their component along any one axis makes up at most 88% of their squared length, with each direction of k weighted by its splitting squared. Rashba's pattern makes up 36% of the spins' squared length, with the same weights."]}, "run_times": {"this_property": ["r²SCAN single point, 2 runs (8 atoms): 16 s (3×3×3 k-mesh) and 35 s (5×5×5 k-mesh) on 4 vCPUs (Intel Xeon).", "r²SCAN single point with band energies, 3 runs (8 atoms, 3×3×3 k-mesh): from 47 s (bands at 51 k-points) to 64 s (bands at 67 k-points) on 4 vCPUs (Intel Xeon), summing to 2.7 min.", "r²SCAN+SOC single point with band energies (8 atoms, 3×3×3 k-mesh, with a search for the band edges over many further k-points): 26 s on 16 vCPUs (AMD EPYC).", "Together these used 21 vCPU-minutes."]}}